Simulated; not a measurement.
{"formula": "K3YU2Se6", "space_group": "C2/m", "property": "Bader charges", "method": {"name": "r²SCAN+rVV10, with Bader's analysis of the density", "program": "our DFT code", "known_error": "In our tests on over 100 crystals, our DFT code's and VASP's mean charges of an element differed by 0.01 e in the median, and by about 0.3 e at most, in perchlorates, where our DFT code's match a calculation with all the electrons."}, "notes": ["A Bader charge is not an oxidation state: in a salt it's usually smaller, and in an alloy it also counts how the atoms share the space.", "Our own script averages the atoms' charges, and gives any maximum of the density on a bond between two like atoms of a non-metal or metalloid to those atoms.", "The values leave out spin–orbit coupling.", "The remaining notes are on the crystal's structure and ground state.", "A partly filled 5f shell has several states in r²SCAN, and a calculation can end in one that is up to 0.1 eV per atom above the lowest, with another gap and another ranking of the magnetic orders.", "The ground state's moments on uranium are the spins alone, without the orbital moments that spin–orbit coupling brings. The real moments on uranium, and their order, may be quite different, or they may vanish.", "r²SCAN puts the filled 5f levels of uranium too high and the empty ones too low, so the real gap may be much wider than r²SCAN's.", "The ground state's band edges weren't searched for again with spin–orbit coupling, so its gap with that may be too wide. The ground state's two gaps alone don't show whether spin–orbit coupling has inverted the bands.", "With spin–orbit coupling a gap in r²SCAN+rVV10 is usually too narrow, unless the bands are inverted, so it needn't be nearer the real one than the gap without.", "r²SCAN+rVV10 can choose the wrong magnetic order, or give one to a crystal that really has none."], "structure": {"cell": {"a": 7.394, "b": 12.806, "c": 7.962, "beta": 108.04}, "sites": [["K", "2a", 0, 0, 0], ["K", "4g", 0, 0.3321, 0], ["Y", "2d", 0, 0.5, 0.5], ["U", "4h", 0, 0.1665, 0.5], ["Se", "4i", 0.2449, 0, 0.7122], ["Se", "8j", 0.2336, 0.337, 0.712]], "relaxed_in": "r²SCAN+rVV10", "starting_structure": "a calculated one from the Alexandria database"}, "values": {"mean_charges_e": {"K": 0.8, "Y": 1.95, "U": 1.84, "Se": -1.34}, "mean_basin_volumes_Å3": {"K": 21.4, "Y": 15.6, "U": 22.9, "Se": 38.8}}, "ground_state": {"method": "r²SCAN+rVV10", "program": "our DFT code", "energy_above_hull_meV_per_atom": 4, "magnetic_order": "antiferromagnetic"}, "run_times": {"this_property": ["Our DFT code, r²SCAN+rVV10 single point with Bader charges (24 atoms, 75 k-points, spin-polarised): 28 min on 16 vCPUs (Intel Xeon)."]}}